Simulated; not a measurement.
{"formula": "Sc3Au2Ga", "space_group": "P4/mmm", "property": "electric field gradients and quadrupole couplings", "method": {"name": "r²SCAN", "program": "dft", "known_error": "In our tests on 74 crystals, 83 quadrupole couplings of various elements lay typically 10% from the measured ones, and within 25% four times in five, though small ones can be far off."}, "notes": ["Spin–orbit coupling is left out, which can move the gradients at and beside Au. In our tests it moved some heavy elements' by next to nothing, and Bi's in Bi₂Se₃ by over half."], "caution": "Some of these results are doubtful; see the notes after them.", "structure": {"cell": {"a": 3.367, "c": 10.145}, "sites": [["Sc", "1a", 0, 0, 0], ["Sc", "2g", 0, 0, 0.3355], ["Au", "2h", 0.5, 0.5, 0.1742], ["Ga", "1d", 0.5, 0.5, 0.5]], "relaxed_in": "r²SCAN", "starting_structure": "a calculated one from the Open Quantum Materials Database"}, "values": {"sites": null}, "ground_state": {"method": "r²SCAN", "program": "dft", "energy_above_hull_meV_per_atom": 10, "magnetic_order": "none"}, "notes_on_the_results": {"notes": ["The gradients are for atoms at rest. Vzz is the tensor's principal value of largest size, in 10²¹ V/m², and η its asymmetry. C_Q is the size of eQVzz/h, for ¹⁹⁷Au, which has spin 3/2 and Q = +547 mb (Stone, IAEA, INDC(NDS)-0833, 2021). A site's number counts its element's sites in the structure's order. None is given as a value, since a gradient at Au didn't settle.", "The gradient at Au didn't settle, since its Vzz of about −0.04 changes by 0.10 on a coarser mesh of k-points.", "Vzz at other sites: Sc1 −0.83, Sc2 +0.21, Ga −1.22.", "At another element's site that isn't called unsure, a coarser mesh of k-points may change the gradient by up to a quarter, or by 0.04 × 10²¹ V/m² where it is small."]}, "run_times": {"this_property": ["r²SCAN single point with electric field gradients (6 atoms, 3,380 k-points, 800 eV cutoff): 26 s on 16 vCPUs (AMD EPYC).", "r²SCAN single point with electric field gradients (6 atoms, 1,568 k-points, 800 eV cutoff): 47 s on 4 vCPUs (AMD EPYC).", "Together these used 10 vCPU-minutes."]}}